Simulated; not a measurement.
{"formula": "Y5ZrN6", "space_group": "C2/m", "property": "optical response and colour of a metal", "method": {"name": "r²SCAN", "program": "dft", "known_error": "In our tests on 21 metals, its reflectance near 633 nm missed the measured one by 4 percentage points in the median, but by 19 to 28 in copper, TiN and AuAl₂, and in an earlier test by 38 in VN."}, "notes": ["The spectrum is that of independent particles, without local fields or spin–orbit coupling. The free electrons' damping isn't calculated, but taken as 0.1 eV. The transitions between bands are smeared by 0.1 eV, and their lifetimes, which would smooth peaks and dips, are left out.", "A reflectance is a flat surface's at normal incidence, and the colour is that of its mirror reflection in daylight. They and ε are means over polarisations. The film is free-standing and has that mean ε, and the sunlight is AM1.5G. The sphere is far smaller than the wavelength, and a value for a range is a mean over photon energy.", "The lowest plasmon is taken as the first energy at which ε₁ rises through zero with an ε₂ under 2, or under 5 if that zero is sharp. The strongest peak of energy loss can lie far higher."], "values": {"unscreened_plasma_energy_of_free_electrons_eV": 3.89, "least_unscreened_plasma_energy_over_polarisations_eV": 3.72, "polarisation_of_plasmon_and_onset": "none, as they are those of the mean ε", "lowest_plasmon_eV": 1.5, "interband_onset_eV": null, "width_of_clear_window_above_plasmon_eV": 0.83, "reflectance_percent": {"450 nm": 26, "550 nm": 19, "633 nm": 11, "650 nm": 10}, "permittivity_at_633_nm": {"ε1": 4.0, "ε2": 0.28}, "interband_ε2": {"0.5 eV": 6.8, "0.75 eV": 1.5, "1 eV": 0.63, "1.25 eV": 0.32, "1.5 eV": 0.19, "2 eV": 0.08, "3 eV": 4.9, "5 eV": 3.5}, "colour_CIELAB": {"L*": 50, "a*": -8, "b*": -13, "C*": 16}, "sunlight_absorbed_by_an_opaque_piece_percent": 60, "daylight_through_a_10_nm_film_percent": 84, "width_of_hyperbolic_range_eV": 0.0, "absorption_of_a_small_sphere_in_water_um2_per_um3": {"400 to 700 nm": 5.2, "700 to 1350 nm": 25}, "mean_interband_ε2_from_800_to_2500_nm": 1.2}, "structure": {"cell": {"a": 5.916, "b": 10.249, "c": 5.915, "beta": 109.47}, "sites": [["Y", "2a", 0, 0, 0], ["Y", "4g", 0, 0.3339, 0], ["Y", "4h", 0, 0.1667, 0.5], ["Zr", "2d", 0, 0.5, 0.5], ["N", "4i", 0.261, 0, 0.7422], ["N", "8j", 0.2404, 0.3402, 0.7417]], "relaxed_in": "r²SCAN", "starting_structure": "a calculated one from the Alexandria database"}, "ground_state": {"method": "r²SCAN", "program": "dft", "energy_above_hull_meV_per_atom": 0, "magnetic_order": "none"}, "notes_on_the_results": {"notes": ["The free electrons' plasma energy is 3.89 eV (4.1 at 44° from a, 3.8 at 24° from c and 3.7 along b). With the transitions between bands, the lowest plasmon lies at 1.50 eV, where the mean ε₁ rises through zero and ε₂, with the free electrons' part, is 0.63.", "Up to 8 eV, the mean ε₂ of the transitions between bands has a local peak of 5.6 at 3.3 eV. It is already over 1 at 0.3 eV, the lowest energy that is looked at, so no onset is given. But it falls under 1 higher up. Counting only energies below 5 eV, it stays there longest from 0.87 eV, and that stretch ends at 2.33 eV. It stays under 1 from the plasmon up to 2.33 eV, which is a clear window of 0.83 eV.", "Between 0.5 and 5 eV, a small sphere of it in water absorbs with its most prominent peak at 1.26 eV, where its cross-section for each volume is 127 μm² per μm³ and ε is −3.5 + 0.95i for the polarisation that absorbs most. The sphere's plasmon needs ε₁ near −3.5 and a small ε₂.", "The remaining notes are on the crystal's structure and ground state.", "The ground state's Fermi level lies about 1.3 eV above a gap of about 0.4 eV, with 1 electron between them for every 12 atoms."]}, "run_times": {"this_property": ["r²SCAN single point with independent-particle optics (12 atoms, 360 k-points, 83 empty bands): 20 min on 16 vCPUs (AMD EPYC)."]}}